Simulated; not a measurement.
{"series": "Capture at the levels of Re_Si in 4H-SiC", "what_changes": "the charge", "about": "These values are gathered from the members' own records, and the series may have further members that aren't given here. A pair of members is compared in the methods that have both. The methods disagree on it if two put it in opposite orders, each by more than any stated margin, and it's otherwise too close to tell if one is within that margin. Signs are counted likewise. A percentage is null where the mean size is within the margin. Agreement between methods doesn't show that they're right.", "quantities": [{"quantity": "the level above the valence band, in eV", "methods_and_checks": ["DFT, in supercells of 120 to 224 sites, with the screened hybrid HSE06, r²SCAN with 1/ε∞ of exact exchange (DD-r²SCAN), the middle-range hybrid HISS and plain r²SCAN. Each has its own band edges and its own curves, along the line between the two charges' minima. A small v is a vacancy. HSE06's levels passed their lab check, missing 55 measured ones, mostly in Si, Ge and GaN, by 0.13 eV on average (10% of the gap), while HISS's and r²SCAN's failed it. HSE06's differences within a host missed by 0.14 eV, nearly their own mean size, its only three in oxides were about 0.4 eV too shallow, and no gate oxide or silicon nitride was checked."], "members": [{"member": "(+2/+1)", "note": "It lies on the quasi-cubic site of Si. It's outside the gap in r²SCAN.", "HSE06": 0.21, "HISS": 0.26, "r²SCAN": -0.05}, {"member": "(+1/0)", "note": "It lies on the quasi-cubic site of Si.", "HSE06": 1.97, "DD-r²SCAN": 2.18, "HISS": 2.24, "r²SCAN": 1.68}, {"member": "(0/-1)", "note": "It lies on the hexagonal site of Si.", "HSE06": 2.64, "DD-r²SCAN": 2.82, "HISS": 3.04, "r²SCAN": 2.22}]}, {"quantity": "the mean of the two charges' relaxation energies, in eV", "methods_and_checks": ["DFT, in supercells of 120 to 224 sites, with the screened hybrid HSE06, r²SCAN with 1/ε∞ of exact exchange (DD-r²SCAN), the middle-range hybrid HISS and plain r²SCAN. Each has its own band edges and its own curves, along the line between the two charges' minima. A small v is a vacancy. These missed their lab check: 20 in HSE06, mostly in GaN, were too large by 0.17 eV on average (53% of their mean), as an offset and not a factor, though changes within a host were good to 28%."], "members": [{"member": "(+2/+1)", "note": "It lies on the quasi-cubic site of Si.", "HSE06": 0.33, "DD-r²SCAN": 0.34, "HISS": 0.37, "r²SCAN": 0.29}, {"member": "(+1/0)", "note": "It lies on the quasi-cubic site of Si.", "HSE06": 0.28, "DD-r²SCAN": 0.28, "HISS": 0.3, "r²SCAN": 0.26}, {"member": "(0/-1)", "note": "It lies on the hexagonal site of Si.", "HSE06": 0.23, "DD-r²SCAN": 0.24, "HISS": 0.26, "r²SCAN": 0.21}], "agreement": {"margin": 0.03, "all methods": {"on_each_member's_sign": {"agree": 3, "disagree": 0}, "on_each_pair's_order": {"agree": 2, "disagree": 0}}, "DD-r²SCAN against HSE06": {"on_each_member's_sign": {"agree": 3, "disagree": 0}, "on_each_pair's_order": {"agree": 3, "disagree": 0}, "mean_difference": 0.00667, "mean_absolute_difference_as_percent_of_the_mean_size": 2.4, "mean_absolute_difference_in_changes_between_members_as_percent_of_their_mean_size": 10.0}, "HISS against HSE06": {"on_each_member's_sign": {"agree": 3, "disagree": 0}, "on_each_pair's_order": {"agree": 3, "disagree": 0}, "mean_difference": 0.03, "mean_absolute_difference_as_percent_of_the_mean_size": 10.7, "mean_absolute_difference_in_changes_between_members_as_percent_of_their_mean_size": 20.0}, "r²SCAN against HSE06": {"on_each_member's_sign": {"agree": 3, "disagree": 0}, "on_each_pair's_order": {"agree": 2, "disagree": 0}, "mean_difference": -0.0267, "mean_absolute_difference_as_percent_of_the_mean_size": 9.5, "mean_absolute_difference_in_changes_between_members_as_percent_of_their_mean_size": 20.0}}}, {"quantity": "the classical barrier to capturing an electron, in eV, where the level is in the gap and the curves give one under 2.5", "methods_and_checks": ["DFT, in supercells of 120 to 224 sites, with the screened hybrid HSE06, r²SCAN with 1/ε∞ of exact exchange (DD-r²SCAN), the middle-range hybrid HISS and plain r²SCAN. Each has its own band edges and its own curves, along the line between the two charges' minima. A small v is a vacancy. These missed their lab check: half of 16 in HSE06 were 0.12 to 2.3 eV where the measured activation energy is under 0.09, so a high one doesn't show that the real capture is slow."], "members": [{"member": "(+2/+1)", "note": "It lies on the quasi-cubic site of Si. HSE06's is over 2.5."}, {"member": "(+1/0)", "note": "It lies on the quasi-cubic site of Si. HISS's rests on an extended curve."}, {"member": "(0/-1)", "note": "It lies on the hexagonal site of Si.", "HSE06": 0.09, "r²SCAN": 0.04}]}, {"quantity": "the classical barrier to capturing a hole, in eV, where the level is in the gap and the curves give one under 2.5", "methods_and_checks": ["DFT, in supercells of 120 to 224 sites, with the screened hybrid HSE06, r²SCAN with 1/ε∞ of exact exchange (DD-r²SCAN), the middle-range hybrid HISS and plain r²SCAN. Each has its own band edges and its own curves, along the line between the two charges' minima. A small v is a vacancy. These missed their lab check: half of 16 in HSE06 were 0.12 to 2.3 eV where the measured activation energy is under 0.09, so a high one doesn't show that the real capture is slow."], "members": [{"member": "(+2/+1)", "note": "It lies on the quasi-cubic site of Si.", "HSE06": 0.01, "DD-r²SCAN": 0.01, "HISS": 0.01}, {"member": "(+1/0)", "note": "It lies on the quasi-cubic site of Si."}, {"member": "(0/-1)", "note": "It lies on the hexagonal site of Si. HSE06's is over 2.5."}]}]}